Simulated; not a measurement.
{"formula": "Y2Ni2O7", "space_group": "Fd-3m", "property": "relaxed structure and formation energy", "method": {"name": "r²SCAN+U (U = 2.4 eV on Ni)", "program": "dft", "known_error": "On oxides and halides with a U in our tests, it missed measured formation enthalpies by 0.03 eV per atom and volumes by 1% on average. Its competing phases and elements may have used any of our builds. Put on one zero, their energies agreed within 0.13 meV per atom in nine of ten, but about one magnetic run in fifty ended in another state."}, "notes": ["A learned potential took the relaxation's first steps, and DFT finished it. No distortion of lower symmetry was looked for, except any that an order of spins or orbitals brings, so the crystal may be unstable against one.", "The hull is built from a list of measured and predicted phases of these elements, in the same method. Most of those were relaxed by a learned potential and then loosely by DFT, which in a few left the potential's cell as it was.", "The energies of the metals with a U, and of O₂, F₂ and Cl₂, each have a shift that is fitted to measured formation enthalpies.", "A label such as O1 counts that element's sites, in the structure's order.", "The formation energy is relative to hcp Y (ferromagnetic in r²SCAN, unlike the real metal; the moments lower that metal by about 40 meV per Y atom), Ni's fitted energy and O₂'s fitted energy.", "Our list of phases has no other structure of this formula, so none was compared.", "The relaxed crystal is itself among the listed phases, one from the Materials Project.", "In a compound of low-spin Fe, Co or Ni without moments, the gap in r²SCAN+U can be too wide as well as too narrow."], "structure": {"origin_choice": 2, "cell": {"a": 9.81}, "sites": [["Y", "16c", 0, 0, 0], ["Ni", "16d", 0.5, 0.5, 0.5], ["O", "8a", 0.125, 0.125, 0.125], ["O", "48f", 0.4217, 0.125, 0.125]], "relaxed_in": "r²SCAN+U (U = 2.4 eV on Ni)", "before_relaxation": {"source": "a calculated one from the Alexandria database", "space_group": "Fd-3m", "origin_choice": 2, "cell": {"a": 9.972}, "sites": [["Y", "16c", 0, 0, 0], ["Ni", "16d", 0.5, 0.5, 0.5], ["O", "8a", 0.125, 0.125, 0.125], ["O", "48f", 0.4191, 0.125, 0.125]]}}, "values": {"formation_energy_eV_per_atom": -2.213, "energy_above_hull_meV_per_atom": 66, "band_gap_eV": 0.87, "gap_is_direct": false, "least_direct_gap_eV": 1.03, "density_g_per_cm3": 5.73, "volume_Å3_per_atom": 10.73, "magnetic_order": "none", "dimensions_of_bonding": 3, "is_polar": false, "nearest_neighbours_Å": {"Ni–O": 1.9, "Y–O": 2.12}, "neighbours": {"Y": "8 O (2 at 2.12 and 6 at 2.42 Å, the nearest two 180° apart)", "Ni": "6 O at 1.90 Å [NiO₆ octahedron, angles 84 to 96°]", "O1": "4 Y at 2.12 Å", "O2": "2 Ni at 1.90 Å (132° apart) and 2 Y at 2.42 Å"}, "shortest_distances_of_other_pairs_Å": {"Y–Y": 3.47, "Y–Ni": 3.47, "Ni–Ni": 3.47}, "lowest_mixture_of_other_formulas": [{"formula": "YNiO3", "space_group": "Pnma", "share_of_atoms": 0.909, "formation_energy_eV_per_atom": -2.508, "structure_is_from": "the Materials Project"}, {"formula": "O2", "share_of_atoms": 0.091}], "energy_above_that_mixture_meV_per_atom": 66}, "notes_on_the_results": {"notes": ["Through its 8 O, Y shares edges with 6 Y and 6 Ni. Through its 6 O, Ni shares edges with 6 Y, and corners with 6 Ni (Ni–O–Ni 132°).", "No lower state came from starting with parallel spins.", "Occupations of the d shells' natural orbitals, out of 1 for each spin, with U = 2.4 eV on Ni: Ni, 1.00 × 2, 0.99, 0.53 × 2 in both spins.", "The band gap is indirect, from X to Γ. The least direct gap lies at Γ."]}, "run_times": {"relaxation_and_ground_state": ["The learned potential PET-OMat, first guess at the structure, which DFT may not use (22 atoms): 8 s on 4 vCPUs (AMD EPYC).", "r²SCAN+U single point, 10 runs (22 atoms): from 7 s (4×4×4 k-mesh, light settings) to 47 s (4×4×4 k-mesh, spin-polarised) on 4 vCPUs (AMD EPYC), summing to 3.7 min.", "r²SCAN+U relaxation, 2 runs (22 atoms, 4×4×4 k-mesh, spin-polarised, 6 steps): 9 to 10 s each on 16 vCPUs (AMD EPYC).", "r²SCAN+U search for the lowest filling of the orbitals (22 atoms, 2×2×2 k-mesh, spin-polarised, light settings): 57 s on 4 vCPUs (AMD EPYC).", "r²SCAN+U single point with band energies (22 atoms, 6×6×6 k-mesh, bands at 29 k-points): 7 s on 16 vCPUs (AMD EPYC).", "r²SCAN+U single point with band energies (22 atoms, 6×6×6 k-mesh, bands at 5 k-points): 12 s on 4 vCPUs (AMD EPYC).", "Together these used 27 vCPU-minutes."]}}